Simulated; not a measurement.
{"formula": "LiAg3Ru2O6", "space_group": "C2/m", "property": "electric field gradients and quadrupole couplings", "method": {"name": "r²SCAN", "program": "dft", "known_error": "In our tests on 74 crystals, none a known magnet or with a U, 83 quadrupole couplings lay typically 10% from the measured ones, but small ones can be far off, and in four salts with nearly degenerate d orbitals Fe's Mössbauer splittings were mostly 1.6 to 3 times too large."}, "notes": ["The gradients are for atoms at rest. Vzz is the tensor's principal value of largest size. A coupling is the size of eQVzz/h, for the isotope's tabulated quadrupole moment Q (Stone, IAEA, INDC(NDS)-0833, 2021). A site's number counts its element's sites in the structure's order.", "The gradients are those of the magnetic state, whose order, uneven filling of the orbitals or slight distortion can give a site a gradient or an asymmetry that the structure's symmetry forbids. Where it makes a site's atoms differ, the largest is given. An NQR line leaves out the hyperfine field of that order, which would split it.", "The remaining notes are on the crystal's structure and ground state.", "Without a U, r²SCAN can turn an insulating oxide or halide with moments into a metal.", "r²SCAN can give a metal moments that are too large, or that the real one lacks, and can choose the wrong order."], "caution": "The crystal's structure or ground state is in some doubt; see the notes after the results.", "values": {"sites": {"Li": {"Vzz_1e21_V_per_m2": -0.05, "asymmetry": 0.09, "Vzz_axis": "at 58° to its shortest bond (to O)", "isotope": "7Li", "quadrupole_coupling_size_MHz": 0.047, "highest_NQR_line_MHz": 0.023}, "Ag1": {"Vzz_1e21_V_per_m2": -15.8, "asymmetry": 0.01}, "Ag2": {"Vzz_1e21_V_per_m2": -15.9, "asymmetry": 0.01}, "Ru": {"Vzz_1e21_V_per_m2": -13.3, "asymmetry": 0.03, "isotope": "101Ru", "quadrupole_coupling_size_MHz": 147, "highest_NQR_line_MHz": 44.2}, "O1": {"Vzz_1e21_V_per_m2": -6.31, "asymmetry": 0.38, "isotope": "17O", "quadrupole_coupling_size_MHz": 3.9, "highest_NQR_line_MHz": 1.14}, "O2": {"Vzz_1e21_V_per_m2": -6.3, "asymmetry": 0.38, "isotope": "17O", "quadrupole_coupling_size_MHz": 3.9, "highest_NQR_line_MHz": 1.14}}}, "structure": {"cell": {"a": 5.174, "b": 8.957, "c": 6.569, "beta": 105.13}, "sites": [["Li", "2a", 0, 0, 0], ["Ag", "2d", 0, 0.5, 0.5], ["Ag", "4h", 0, 0.1682, 0.5], ["Ru", "4g", 0, 0.3331, 0], ["O", "4i", 0.4059, 0, 0.1684], ["O", "8j", 0.1187, 0.1742, 0.8318]], "relaxed_in": "r²SCAN", "starting_structure": "a measured one from the Crystallography Open Database"}, "ground_state": {"method": "r²SCAN", "program": "dft", "energy_above_hull_meV_per_atom": 0, "magnetic_order": "ferromagnetic", "kind_of_order_is_decided_in_this_method": false}, "notes_on_the_results": {"notes": ["At Ag1, Ag2, Ru, O1 and O2, a coarser mesh of k-points may change the gradient by up to a quarter, or by 0.04 × 10²¹ V/m² where it is small.", "The remaining notes are on the crystal's structure and ground state.", "The magnetic order is undecided, since the lowest states are too close to rank with confidence.", "The ground state leaves out spin–orbit coupling, which is strong on Ru, and can change or remove the moments, and with them the order and any gap."]}, "run_times": {"this_property": ["r²SCAN single point with electric field gradients, 2 runs (12 atoms, spin-polarised): 32 s (700 k-points) and 66 s (1,296 k-points) on 16 vCPUs (AMD EPYC)."]}}